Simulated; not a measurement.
{"material": "amorphous SiO₂/largely crystalline HfO₂ with an oxide layer of In, at 10.9×10¹⁴ cations/cm²", "family": "thinner and thicker dipole layers between amorphous silica and largely crystalline hafnia", "design": {"dopant": "In", "codopant": null, "share": 50, "cations": 12}, "added_cations_1e14_per_cm2": {"In": 10.88}, "method": "Learned potentials made this structure. NEP89 quenched the two films, and PET-MAD relaxed them, and then, with every mass set to 25 u, melted the middle of the stack at 5000 K, held it at 3200 K for 4.5 ps, cooled it to 1400 K in 9 ps and then to 100 K, and relaxed it. r²SCAN at 500 eV (PAW, Γ point, dipole correction) then relaxed it for up to 12 steps, towards 0.12 eV/Å. Atoms tagged 0 stayed where the potentials put them, and those tagged 2 moved as one body. The undoped stacks' and crystalline oxides' values were calculated beforehand in the DFT code, with the same PAW files. A threshold shift is the vacuum step of a blank, which is the same stack with a layer of HfO₂, less this stack's. The blank's layer has as many cations as this one. What HSE06 adds to the blank is taken from a blank with eight. No cell was tested for whether bonds still join the silica to the hafnia.", "check_against_measurements": "At this dose the method failed its check. With La, Al and Y, mean shifts from the blank were 0.37 V off, where predicting no shift gives 0.29, though the three came out in the measured order. From the stack with no layer, which wasn't the check's zero, they were 0.20 V off. The measured values were interpolated or scaled from other doses, and the other elements and quantities are unchecked at this one. No measured shift was compared for In.", "limits": "There is no silicon channel, gate metal or fixed charge, and the layer was put at the interface by hand. The potentials have no explicit long-range electrostatics. PET-MAD's energies favour large dipoles more than r²SCAN's do, so it probably exaggerates differences between layers. The slab's free faces can set its gap. The melt's height is fixed by an assumed volume for each oxide, which the added thickness mostly repeats.", "note": "This is one small glass. Its step scatters from glass to glass by 0.6 to 1.2 V, depending on the layer, so only the mean of many is a prediction. A state's shares are as the DFT code divides it among the atoms, and another division would give other shares.", "zero_of_the_shifts": "The blank only adds HfO₂ to HfO₂, which should shift nothing, yet its vacuum step lies 0.41 ± 0.05 V from that of the stack with no layer, for an unknown cause. So the zero of these shifts is unsure by about that much, and those from the blank were mostly more negative than the measured ones. This layer's mean shift is negative from the blank and positive from the stack with no layer, so the calculation doesn't show which way it moves a threshold.", "threshold_shift_of_all_cells_V": {"mean": -0.212, "standard_error": 0.07, "cells": 126, "mean_from_the_stack_with_no_layer": 0.197}, "r2SCAN": {"vacuum_step_hafnia_less_silica_eV": -1.702, "slab_gap_eV": 2.969, "highest_filled_state_shares": {"O": 0.95, "Si": 0.0, "Hf": 0.02, "In": 0.02}, "lowest_empty_state_shares": {"O": 0.57, "Si": 0.02, "Hf": 0.05, "In": 0.36}, "threshold_shift_V": -0.025, "largest_force_left_eV_per_angstrom": 0.09, "dopants": {"In": {"effective_coordination_number": 4.39, "oxygen_bond_angstrom": 2.097, "share_of_its_oxygens_on_Si": 0.26, "share_of_its_oxygens_on_Hf": 0.62}}, "Si_O_Si_bridges": 44, "oxygens_on_one_Si": 8, "O_O_bonds": 0}, "structure_from_the_learned_potentials": {"cell_angstrom": [10.5, 10.5, 30.0], "elements": "O O O Si O Si Si Si Si O O O Si O O Si O O Si O Si O O Si O Si O Si O Si O O O O O Si O O Si O Si O O O O O O Si O O O O O O O Si O Si Si Si Si O Si O O O O O Si O O O O Hf O Hf Hf O O O O O O O O O Hf Hf O O O Hf O Hf O O O O Hf O Hf O O O Hf O Hf Hf O O O O Hf Hf Hf O Hf Hf O Hf O O O Hf Hf Hf O O O Hf O Hf O O O O O O O O Hf O O O O O In In In In O O O In In O In In O In O In O O In O O O O O O O O In", "tags": "101001111001011111000011000010001111110101010010000100011110101101010100221221221222211121211122222122112111212212211112111122121221112121111222111111111111111111111111111111", "positions_angstrom": [[1.468, 8.842, 13.18], [8.64, 5.703, 7.395], [2.361, 9.796, 8.946], [5.654, 4.928, 6.585], [6.681, 10.021, 8.695], [5.978, 0.941, 8.933], [0.665, 6.105, 14.301], [1.256, 7.764, 11.99], [1.796, 4.92, 9.153], [6.353, 4.644, 8.032], [8.553, 8.902, 7.277], [1.188, 2.312, 12.374], [1.719, 0.686, 8.376], [8.216, 1.208, 11.872], [7.874, 6.364, 11.774], [9.111, 10.474, 11.255], [4.601, 0.676, 9.733], [6.971, 8.815, 14.173], [2.967, 1.622, 5.807], [2.766, 3.223, 5.496], [8.082, 9.222, 8.774], [2.188, 3.916, 7.865], [8.136, 7.852, 9.659], [1.438, 1.155, 11.34], [8.873, 7.211, 5.248], [7.969, 4.474, 8.242], [9.904, 9.843, 5.236], [2.728, 4.519, 6.45], [1.55, 6.356, 12.866], [0.227, 0.651, 5.777], [0.451, 7.987, 6.617], [4.494, 1.259, 5.314], [7.058, 3.7, 11.899], [9.004, 10.281, 9.637], [8.249, 4.612, 9.81], [2.91, 8.31, 9.237], [1.451, 1.514, 9.741], [3.226, 5.463, 9.824], [8.563, 2.838, 5.854], [2.38, 1.322, 14.879], [8.208, 5.837, 5.824], [6.82, 1.981, 9.86], [2.876, 1.287, 7.401], [5.484, 1.513, 12.068], [8.455, 3.114, 7.468], [5.592, 3.574, 5.72], [9.725, 6.722, 14.042], [9.53, 8.482, 6.063], [0.432, 0.506, 7.393], [6.58, 5.996, 5.777], [1.726, 0.815, 5.115], [2.129, 7.949, 10.647], [4.114, 5.325, 6.711], [0.811, 6.047, 8.404], [7.326, 1.817, 5.439], [8.712, 7.645, 11.182], [2.991, 0.589, 11.782], [4.537, 0.278, 11.295], [4.416, 6.382, 10.502], [1.43, 6.865, 7.152], [6.938, 2.133, 11.467], [1.761, 5.754, 6.001], [7.219, 5.073, 10.99], [1.006, 4.325, 10.386], [8.563, 4.352, 5.168], [4.246, 6.659, 12.077], [5.712, 1.647, 7.552], [4.414, 7.776, 9.612], [5.797, 2.002, 5.982], [8.503, 9.099, 11.929], [2.737, 7.598, 7.782], [9.898, 2.016, 5.473], [8.188, 3.051, 23.072], [9.662, 10.05, 24.456], [2.124, 5.867, 18.778], [9.663, 3.05, 24.456], [1.824, 8.3, 23.353], [7.056, 8.334, 21.286], [0.457, 4.798, 24.824], [2.937, 6.55, 23.069], [5.628, 4.688, 16.878], [5.658, 6.552, 22.875], [8.516, 1.301, 24.885], [3.265, 4.8, 24.883], [8.186, 6.553, 23.073], [5.206, 9.412, 11.647], [4.77, 3.202, 20.755], [4.355, 9.917, 17.944], [0.457, 8.301, 24.827], [5.811, 5.547, 10.393], [5.657, 10.05, 22.875], [4.296, 9.93, 21.061], [1.565, 8.171, 21.216], [7.688, 10.026, 20.373], [0.411, 3.049, 22.868], [5.706, 1.3, 24.832], [2.94, 3.05, 23.068], [8.517, 8.302, 24.885], [4.411, 3.049, 24.459], [5.629, 10.053, 19.604], [7.075, 1.301, 23.36], [3.264, 1.301, 24.882], [9.624, 9.541, 16.249], [2.957, 9.878, 19.5], [7.076, 4.801, 23.359], [0.601, 8.225, 18.593], [6.206, 6.578, 20.586], [0.887, 10.051, 20.043], [0.408, 10.049, 22.87], [4.844, 1.08, 17.123], [0.409, 6.551, 22.87], [8.518, 4.803, 24.884], [5.993, 6.843, 16.759], [7.073, 8.302, 23.362], [1.826, 4.798, 23.353], [1.474, 1.192, 21.203], [6.208, 2.576, 17.024], [3.816, 4.712, 18.194], [2.999, 4.032, 16.476], [4.408, 10.05, 24.46], [9.584, 9.305, 20.665], [6.275, 6.832, 18.719], [1.714, 4.912, 21.346], [2.01, 7.358, 17.379], [1.825, 1.301, 23.352], [9.662, 6.551, 24.456], [5.612, 8.859, 16.829], [5.706, 4.8, 24.829], [1.339, 6.746, 15.637], [4.409, 6.549, 24.459], [5.661, 3.049, 22.875], [9.207, 0.873, 17.219], [8.686, 6.664, 19.735], [4.467, 7.87, 20.887], [3.264, 8.3, 24.881], [5.48, 3.154, 18.942], [0.457, 1.301, 24.824], [0.08, 0.707, 18.753], [7.41, 1.379, 21.136], [7.428, 1.152, 16.062], [1.189, 3.118, 20.609], [2.936, 10.05, 23.069], [8.185, 10.051, 23.072], [5.705, 8.3, 24.834], [2.756, 9.18, 16.742], [5.481, 2.764, 15.032], [8.039, 3.16, 20.081], [1.401, 2.997, 15.6], [8.778, 8.239, 14.922], [1.782, 4.246, 12.258], [3.952, 6.682, 17.388], [8.101, 9.886, 18.474], [0.781, 4.489, 14.274], [10.121, 7.215, 20.986], [2.857, 6.568, 20.667], [8.002, 7.116, 16.555], [6.158, 10.288, 15.351], [2.359, 9.78, 14.762], [4.276, 1.39, 21.245], [5.258, 8.05, 13.2], [4.488, 5.276, 20.287], [4.072, 1.823, 13.799], [0.195, 0.106, 11.556], [3.52, 3.794, 13.312], [4.521, 4.672, 14.897], [10.296, 7.455, 11.331], [10.269, 2.169, 16.305], [7.907, 2.349, 18.17], [4.411, 10.078, 14.208], [5.246, 6.597, 14.802], [9.99, 3.56, 19.932], [6.884, 4.616, 21.138], [2.955, 3.293, 19.58], [9.027, 8.036, 18.11]]}, "structure_after_r2SCAN": {"cell_angstrom": [10.5, 10.5, 30.0], "elements": "O O O Si O Si Si Si Si O O O Si O O Si O O Si O Si O O Si O Si O Si O Si O O O O O Si O O Si O Si O O O O O O Si O O O O O O O Si O Si Si Si Si O Si O O O O O Si O O O O Hf O Hf Hf O O O O O O O O O Hf Hf O O O Hf O Hf O O O O Hf O Hf O O O Hf O Hf Hf O O O O Hf Hf Hf O Hf Hf O Hf O O O Hf Hf Hf O O O Hf O Hf O O O O O O O O Hf O O O O O In In In In O O O In In O In In O In O In O O In O O O O O O O O In", "tags": "101001111001011111000011000010001111110101010010000100011110101101010100221221221222211121211122222122112111212212211112111122121221112121111222111111111111111111111111111111", "positions_angstrom": [[1.345, 8.803, 13.128], [8.64, 5.703, 7.395], [2.359, 9.796, 8.967], [5.654, 4.928, 6.585], [6.681, 10.021, 8.695], [5.96, 0.932, 8.93], [0.372, 6.086, 14.214], [1.135, 7.738, 11.939], [1.732, 4.882, 9.136], [6.353, 4.644, 8.032], [8.553, 8.902, 7.277], [0.978, 2.318, 12.334], [1.719, 0.686, 8.376], [8.152, 1.164, 11.897], [7.771, 6.343, 11.748], [9.052, 10.438, 11.28], [4.564, 0.69, 9.708], [6.646, 8.807, 14.113], [2.967, 1.622, 5.807], [2.766, 3.223, 5.496], [8.082, 9.222, 8.774], [2.188, 3.916, 7.865], [8.052, 7.851, 9.65], [1.323, 1.171, 11.317], [8.873, 7.211, 5.248], [7.969, 4.474, 8.242], [9.904, 9.843, 5.236], [2.728, 4.519, 6.45], [1.356, 6.333, 12.845], [0.227, 0.651, 5.777], [0.451, 7.987, 6.617], [4.494, 1.259, 5.314], [7.016, 3.662, 11.902], [8.994, 10.255, 9.661], [8.207, 4.604, 9.817], [2.877, 8.29, 9.25], [1.382, 1.511, 9.723], [3.13, 5.38, 9.872], [8.563, 2.838, 5.854], [2.063, 1.316, 14.821], [8.208, 5.837, 5.824], [6.794, 1.957, 9.876], [2.876, 1.287, 7.401], [5.415, 1.491, 12.071], [8.455, 3.114, 7.468], [5.592, 3.574, 5.72], [9.468, 6.755, 13.907], [9.53, 8.482, 6.063], [0.432, 0.506, 7.393], [6.58, 5.996, 5.777], [1.726, 0.815, 5.115], [2.042, 7.922, 10.624], [4.114, 5.325, 6.711], [0.811, 6.047, 8.404], [7.326, 1.817, 5.439], [8.614, 7.618, 11.168], [2.907, 0.706, 11.769], [4.446, 0.32, 11.269], [4.326, 6.298, 10.517], [1.43, 6.865, 7.152], [6.878, 2.096, 11.486], [1.761, 5.754, 6.001], [7.151, 5.029, 10.986], [0.843, 4.281, 10.299], [8.563, 4.352, 5.168], [4.097, 6.569, 12.082], [5.712, 1.647, 7.552], [4.352, 7.696, 9.644], [5.797, 2.002, 5.982], [8.436, 9.062, 11.954], [2.737, 7.598, 7.782], [9.898, 2.016, 5.473], [7.688, 3.013, 23.012], [9.162, 10.012, 24.396], [1.666, 5.83, 18.702], [9.164, 3.012, 24.396], [1.325, 8.262, 23.293], [6.574, 8.309, 21.226], [-0.042, 4.76, 24.764], [2.438, 6.512, 23.008], [5.213, 4.687, 16.852], [5.159, 6.514, 22.814], [8.017, 1.264, 24.825], [2.766, 4.762, 24.822], [7.686, 6.516, 23.012], [4.973, 9.398, 11.626], [4.281, 3.141, 20.692], [3.938, 9.921, 17.897], [-0.043, 8.263, 24.767], [5.718, 5.459, 10.418], [5.158, 10.013, 22.815], [3.824, 9.885, 21.012], [1.089, 8.133, 21.154], [7.221, 9.997, 20.312], [-0.089, 3.012, 22.808], [5.206, 1.262, 24.771], [2.44, 3.013, 23.008], [8.017, 8.265, 24.825], [3.912, 3.011, 24.398], [5.171, 10.017, 19.572], [6.575, 1.264, 23.3], [2.764, 1.263, 24.822], [9.163, 9.528, 16.202], [2.5, 9.855, 19.444], [6.577, 4.763, 23.298], [0.169, 8.22, 18.524], [5.731, 6.546, 20.547], [0.434, 10.031, 19.986], [-0.091, 10.011, 22.809], [4.45, 1.071, 17.088], [-0.091, 6.513, 22.81], [8.018, 4.765, 24.824], [5.582, 6.837, 16.731], [6.573, 8.264, 23.302], [1.327, 4.761, 23.293], [0.986, 1.163, 21.152], [5.8, 2.578, 16.976], [3.373, 4.698, 18.135], [2.589, 4.013, 16.403], [3.909, 10.012, 24.399], [9.124, 9.271, 20.585], [5.798, 6.813, 18.688], [1.228, 4.873, 21.282], [1.588, 7.345, 17.328], [1.326, 1.263, 23.292], [9.162, 6.513, 24.396], [5.216, 8.859, 16.803], [5.206, 4.762, 24.769], [0.978, 6.709, 15.585], [3.91, 6.511, 24.399], [5.161, 3.012, 22.814], [8.798, 0.874, 17.153], [8.223, 6.66, 19.648], [3.976, 7.831, 20.843], [2.764, 8.262, 24.82], [5.047, 3.12, 18.899], [-0.043, 1.263, 24.764], [-0.36, 0.712, 18.714], [6.926, 1.351, 21.065], [7.039, 1.171, 16.001], [0.706, 3.078, 20.54], [2.437, 10.013, 23.009], [7.686, 10.014, 23.012], [5.205, 8.262, 24.774], [2.352, 9.168, 16.713], [5.114, 2.78, 15.001], [7.552, 3.143, 20.022], [1.018, 2.956, 15.482], [8.427, 8.172, 14.847], [1.552, 4.256, 12.18], [3.52, 6.675, 17.354], [7.647, 9.902, 18.416], [0.443, 4.47, 14.167], [9.663, 7.18, 20.899], [2.377, 6.52, 20.603], [7.59, 7.084, 16.479], [5.836, 10.244, 15.331], [2.067, 9.785, 14.746], [3.766, 1.348, 21.209], [4.921, 8.063, 13.188], [4.021, 5.235, 20.24], [3.771, 1.804, 13.731], [0.14, 0.064, 11.561], [3.253, 3.778, 13.244], [4.142, 4.676, 14.858], [10.199, 7.424, 11.247], [9.897, 2.117, 16.202], [7.512, 2.369, 18.101], [4.102, 10.066, 14.186], [4.823, 6.618, 14.796], [9.505, 3.569, 19.911], [6.427, 4.601, 21.094], [2.491, 3.26, 19.519], [8.589, 8.049, 18.042]]}, "run_times": ["melt and quench of 2 cells with the learned potential PET-MAD, 64 runs (174 atoms): 3,226 to 5,689 s each on 4 vCPUs (AMD EPYC, Intel Xeon).", "r²SCAN relaxation, 127 runs (174 atoms): 132 to 1,174 s each on 16 vCPUs (AMD EPYC, Intel Xeon).", "HSE06 single point, 4 runs (174 atoms): 539 to 1,012 s each on 16 vCPUs (AMD EPYC, Intel Xeon)."]}